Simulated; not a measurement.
{"formula": "BaAl2Te4", "space_group": "P4/nbm", "property": "point defect", "of": {"defect": "interstitial Al"}, "method": {"name": "r²SCAN+rVV10 supercell at one k-point, searched from several starting structures in PBEsol, corrected for its size, and set against HSE06's band edges", "program": "VASP 6.6.1, with our DFT code for the band edges and the permittivity, and pydefect 0.10.1 for the correction", "known_error": "This sort of defect wasn't checked systematically, but donors' levels deeper than 0.1 eV were 0.4 eV from measured ones on average, and anion vacancies' 0.6 eV; formation energies were 0.5 eV off for Schottky and Frenkel pairs, nearly all in halides, and a like calculation of neutral oxygen vacancies was 0.8 eV off."}, "notes": ["Charges from +3 to −1 were calculated, in a supercell of 56 atoms whose images lie 13.4 Å apart. There, at one mean-value k-point, away from Γ, VASP relaxed eight defect structures with PBEsol, and then, with r²SCAN+rVV10, the best at each charge that the defect held. A relaxation stops, often at its first step in the second functional, once it is predicted to gain under 4 meV more in the first or 8 meV in the second, and that gain is counted. One that runs out of steps may have up to 50 meV left. The size correction (after Kumagai and Oba) uses a static permittivity of 8.7 to 10.6 by axis.", "The remaining notes are on the crystal's structure and ground state.", "The gap in r²SCAN+rVV10 is typically 20 to 30% too narrow, by our tests.", "With spin–orbit coupling a gap in r²SCAN+rVV10 is usually too narrow, so it needn't be nearer the real one than the gap without."], "caution": "Some of these results are doubtful; see the notes after them.", "values": {"host_band_gap_eV": 2.25, "stable_charges": [2, 1, 0], "further_charges_may_be_stable": true, "transition_levels": [{"charges": "+2/+1", "above_valence_band_eV": 0.22, "below_conduction_band_eV": 2.03}, {"charges": "+1/0", "above_valence_band_eV": null, "below_conduction_band_eV": null}], "formation_energy_with_fermi_level_at_valence_band_top_eV": {"+3": 0.17, "+2": -0.16, "+1": 0.06, "0": null}, "formation_energy_with_fermi_level_in_mid_gap_eV": 1.19, "growth_for_these_energies": {"favours_the_defect": "most", "chemical_potentials_from_elements_at_0_K_eV": {"Al": 0.0}, "in_equilibrium_with": ["elemental Al"]}, "opposite_growth": {"chemical_potentials_from_elements_at_0_K_eV": {"Al": -1.55}, "in_equilibrium_with": ["elemental Te", "solid BaTe₃ from the Materials Project"], "adds_to_formation_energy_eV": 1.55}, "unpaired_electrons": {"+2": 1, "+1": 0, "0": 1}, "capture_of_a_carrier": {"charge_before": 2, "captures": "electron", "zero_phonon_line_eV": 2.03, "relaxation_energy_eV": 0.54, "mean_phonon_energy_meV": 22, "huang_rhys_factor": 23.9, "classical_barrier_to_nonradiative_capture_eV": 1.05, "emission_peak_if_radiative_eV": 1.5, "emission_width_at_300_K_eV": 0.4}}, "structure": {"origin_choice": 2, "cell": {"a": 8.551, "c": 6.709}, "sites": [["Ba", "2a", 0.25, 0.25, 0], ["Al", "2c", 0.75, 0.25, 0], ["Al", "2d", 0.75, 0.25, 0.5], ["Te", "8m", 0.0821, 0.9179, 0.2513]], "relaxed_in": "r²SCAN+rVV10", "starting_structure": "a measured one from the Crystallography Open Database"}, "ground_state": {"method": "r²SCAN+rVV10", "program": "our DFT code", "energy_above_hull_meV_per_atom": 0, "magnetic_order": "none"}, "notes_on_the_results": {"notes": ["Aligned by the mean electrostatic potential, HSE06's valence-band top lies 0.23 eV below r²SCAN+rVV10's, and its conduction-band bottom 0.10 eV above r²SCAN+rVV10's, whose gap is 1.93 eV with the supercell's settings. These values leave out spin–orbit coupling, which narrows the ground state's gap by 0.24 eV. Unless it is said below, a deep level stays put while those edges move, so its depth changes by that edge's shift.", "It isn't known whether the defect can turn negative.", "At a charge of +2, with one unpaired electron and 40% of the atoms' spin on one Al, it has 4 Te at 2.74 to 3.16 Å and 1 Al at 3.33 Å. At a charge of +1, it has 4 Te at 3.06 to 3.40 Å, 2 Ba at 3.62 Å and 1 Al at 3.72 Å. At a charge of 0 the defect has the localised electron. 30% of its orbital is on one Al, with 36% in all on two Ba nearby. The Al's 3 bonds to Te, of 3.06 to 3.30 Å, lengthen by between 0.31 and 0.49 Å. The Al moves 0.63 Å relative to those neighbours.", "At a charge of +2 the defect can capture an electron from the conduction-band bottom, which frees 2.03 eV. The atoms then move, by 5.6 amu^½ Å in mass-weighted distance, and give 0.54 eV to phonons, so the emission peaks at 1.50 eV. Of that relaxation, 0.08 eV is the correction for the cell's size, mostly for the ions' polarisation beyond it. The motion and its forces are only those within the cell. By the forces that set off that motion, the phonons' mean energy is 22 meV, and so the Huang–Rhys factor is 24. That makes the band 0.26 eV wide at half its height in the cold, and 0.40 eV at 300 K. The two states' parabolas cross 1.0 eV up, which is the classical barrier to capture without light. Any error in HSE06's gap passes into these energies. Stiff modes rule the phonons' mean energy, so the Huang–Rhys factor is a lower bound. In our tests in GaN, this method's emission peaks were 0.15 to 0.9 eV too low.", "That near the valence-band top, and at so high a charge, (+2/+1) may not lie in the gap at all, given the error of the correction for the cell's size.", "At a charge of 0 the electron is loosely trapped. In our tests such ones came out up to 1.1 eV deeper than in HSE06, so that charge's energy and levels aren't settled.", "These numbers aren't settled, and are only for information. With the Fermi level at the valence-band top, the formation energy came out at 2.13 eV at a charge of 0. A localised carrier's energy is from an orbital of the distorted cell without it, and moves with its band edge from r²SCAN to HSE06. Counted from the valence-band top, the runs put the level (+1/0) at 2.06 eV.", "With the Fermi level less than 0.08 eV above the valence-band top its energy is below zero, so it would form until it had pushed the Fermi level back.", "At a charge of +3, where it isn't stable, the last carriers may be the band's own, which only so small a cell holds near the defect. The size correction reaches 1.8 eV, so the energy at a charge of +3 is less sure. The level (+2/+1) lies inside r²SCAN's own valence band, and would leave the gap if it moved with that edge to HSE06's. Each charge's spin was chosen at a k-point that splits degenerate levels, and in PBEsol unless another came close there, so a higher one may be the true one. Only its likeliest places were calculated, so a lower one may have been missed. Only the nearest neighbours are listed, so longer bonds may be left out."]}, "run_times": {"this_property": ["Our DFT code, r²SCAN single point, 2 runs (14 atoms): 11 s (24 k-points) and 13 s (72 k-points) on 4 vCPUs (AMD EPYC).", "Our DFT code, r²SCAN single point with band energies (14 atoms, 24 k-points, bands at 34 k-points): 9 s on 16 vCPUs (AMD EPYC).", "Our DFT code, r²SCAN single point with band energies, 2 runs (14 atoms): 11 s (54 k-points, bands at 4 k-points) and 12 s (24 k-points, bands at 11 k-points) on 4 vCPUs (AMD EPYC).", "Our DFT code, HSE06 single point with band energies (14 atoms, 36 k-points, bands at 1 k-point): 1.8 min on 16 vCPUs (Intel Xeon).", "Our DFT code, r²SCAN DFPT Γ-point phonons, permittivity and Born charges with their ground state (14 atoms, 36 k-points, further k-points of its own for the field's response): 14 min on 4 vCPUs (AMD EPYC 7R32).", "pydefect, finite-size charge corrections, 16 runs: 2 to 4 s each on 4 vCPUs, summing to 38 s.", "Its runs, timed or not, include those on the perfect crystal, and any on an element, but not those behind its hull of competing phases."]}}